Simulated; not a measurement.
{"formula": "C14H18Cl2N6O6Pd", "space_group": "P-1", "property": "relaxed structure and formation energy", "method": {"name": "r²SCAN+rVV10", "program": "dft", "known_error": "On molecular and organic crystals with hydrogen in our tests, none with a Hubbard U, it put 14 formation energies 0.1 eV per atom below their measured enthalpies, and made volumes 5% too small, on average. Its competing phases and elements may have used any of our builds. Put on one zero, their energies agreed within 0.13 meV per atom in nine of ten, but about one magnetic run in fifty ended in another state."}, "notes": ["The hull is built from a list of measured and predicted phases of these elements, in the same method. Most of those were relaxed by a learned potential and then loosely by DFT, which in a few left the potential's cell as it was.", "In our tests the cohesive energies of 22 transition metals missed by 0.4 eV per atom on average, and a compound carries its elements' errors in proportion.", "The formation energy leaves out zero-point energy, which matters with so much hydrogen.", "The cohesive energy is relative to free atoms, and not to free molecules.", "An organic compound can lie far above the hull and still keep, since its bonds change only over high barriers.", "The groups are judged by their atoms' distances, and leave out bonds to metals.", "A label such as C1 counts that element's sites, in the structure's order.", "Our list of phases has no other structure of this formula, so none was compared.", "In a crystal of molecules, the gap in r²SCAN+rVV10 was typically 35 to 45% narrower than by G₀W₀ in our tests."], "structure": {"cell": {"a": 7.319, "b": 8.07, "c": 8.921, "alpha": 75.43, "beta": 76.16, "gamma": 70.9}, "sites": [["Pd", "1a", 0, 0, 0], ["C", "2i", 0.0673, 0.4239, 0.311], ["C", "2i", 0.0835, 0.1407, 0.6515], ["C", "2i", 0.2069, 0.7741, 0.4253], ["C", "2i", 0.2281, 0.8374, 0.2664], ["C", "2i", 0.2952, 0.1203, 0.6395], ["C", "2i", 0.3613, 0.526, 0.8499], ["C", "2i", 0.4145, 0.9499, 0.7138], ["O", "2i", 0.0784, 0.2375, 0.3737], ["O", "2i", 0.3642, 0.2418, 0.5634], ["O", "2i", 0.4555, 0.6654, 0.818], ["N", "2i", 0.0122, 0.7867, 0.4727], ["N", "2i", 0.0486, 0.8912, 0.2212], ["N", "2i", 0.3362, 0.8208, 0.7528], ["H", "2i", 0.0842, 0.4937, 0.6669], ["H", "2i", 0.118, 0.4284, 0.1856], ["H", "2i", 0.1643, 0.4628, 0.3625], ["H", "2i", 0.2067, 0.5766, 0.8987], ["H", "2i", 0.3089, 0.7292, 0.5061], ["H", "2i", 0.3585, 0.8501, 0.183], ["H", "2i", 0.3776, 0.4779, 0.7421], ["H", "2i", 0.4371, 0.4194, 0.9347], ["H", "2i", 0.4369, 0.0647, 0.2725], ["Cl", "2i", 0.188, 0.1881, 0.981]], "relaxed_in": "r²SCAN+rVV10", "before_relaxation": {"source": "a measured one from the Crystallography Open Database", "space_group": "P-1", "cell": {"a": 7.474, "b": 8.321, "c": 9.162, "alpha": 73.61, "beta": 76.15, "gamma": 70.82}, "sites": [["Pd", "1a", 0, 0, 0], ["C", "2i", 0.0784, 0.4125, 0.3154], ["C", "2i", 0.0896, 0.1352, 0.6557], ["C", "2i", 0.1905, 0.7841, 0.4248], ["C", "2i", 0.2148, 0.8455, 0.2702], ["C", "2i", 0.2982, 0.1104, 0.6485], ["C", "2i", 0.3648, 0.5224, 0.8485], ["C", "2i", 0.4099, 0.9398, 0.7267], ["O", "2i", 0.0927, 0.2305, 0.3814], ["O", "2i", 0.3706, 0.2259, 0.5759], ["O", "2i", 0.4543, 0.6585, 0.8229], ["N", "2i", 0.0007, 0.795, 0.4682], ["N", "2i", 0.0408, 0.8967, 0.2208], ["N", "2i", 0.3375, 0.8136, 0.7539], ["H", "2i", 0.0542, 0.519, 0.665], ["H", "2i", 0.1223, 0.429, 0.205], ["H", "2i", 0.1575, 0.4499, 0.3617], ["H", "2i", 0.2314, 0.5611, 0.8948], ["H", "2i", 0.285, 0.7426, 0.4886], ["H", "2i", 0.3324, 0.8521, 0.2066], ["H", "2i", 0.3717, 0.4948, 0.7509], ["H", "2i", 0.4308, 0.4193, 0.9172], ["H", "2i", 0.4718, 0.0753, 0.2449], ["Cl", "2i", 0.179, 0.1861, 0.9784]]}}, "values": {"formation_energy_eV_per_atom": -0.15, "energy_above_hull_meV_per_atom": 443, "cohesive_energy_eV_per_atom": 4.47, "band_gap_eV": 2.16, "gap_is_direct": false, "least_direct_gap_eV": 2.2, "density_g_per_cm3": 1.9, "volume_Å3_per_atom": 10.1, "magnetic_order": "none", "covalent_groups_of_non_metals_per_formula_unit": {"C7H9N3O3": 2}, "dimensions_of_bonding": 0, "is_polar": false, "nearest_neighbours_Å": {"C–H": 1.08, "C–O": 1.23, "C–N": 1.28, "O–N": 1.35, "Pd–N": 2.01, "Pd–Cl": 2.31}, "neighbours": {"Pd": "2 N at 2.01 Å (180° apart) and 2 Cl at 2.31 Å [PdN₂Cl₂ square]", "C1 and C6": "3 H at 1.09 Å and 1 O at 1.44 to 1.45 Å", "C2": "2 N at 1.34 and 1.36 Å and 1 C at 1.48 Å", "C3, C4 and C7": "1 H at 1.08 to 1.09 Å, 1 N at 1.28 to 1.37 Å and 1 C at 1.37 to 1.46 Å (N–C–C 105 to 116°)", "C5": "1 O at 1.23 Å and 2 C at 1.46 and 1.48 Å", "O1 and O3": "1 N at 1.35 to 1.37 Å and 1 C at 1.44 to 1.45 Å (N–O–C 109 to 111°)", "O2": "1 C at 1.23 Å", "N1": "2 C at 1.36 Å and 1 O at 1.37 Å", "N2": "2 C at 1.34 and 1.37 Å (108° apart) and 1 Pd at 2.01 Å", "N3": "1 C at 1.28 Å and 1 O at 1.35 Å (C–N–O 113°)", "H1, H2, H3, H4, H5, H6, H7, H8 and H9": "1 C at 1.08 to 1.09 Å", "Cl": "1 Pd at 2.31 Å"}, "lowest_mixture_of_other_formulas": [{"formula": "NH4HCO3", "space_group": "Pccn", "share_of_atoms": 0.425, "formation_energy_eV_per_atom": -0.965, "structure_is_from": "the Materials Project"}, {"formula": "NH4Cl", "space_group": "P-43m", "share_of_atoms": 0.255, "formation_energy_eV_per_atom": -0.706, "structure_is_from": "the Materials Project"}, {"formula": "C", "share_of_atoms": 0.255}, {"formula": "N2", "space_group": "P4_2/mnm", "share_of_atoms": 0.043, "formation_energy_eV_per_atom": -0.047, "structure_is_from": "the Materials Project"}, {"formula": "Pd", "share_of_atoms": 0.021}], "energy_above_that_mixture_meV_per_atom": 443}, "measured": ["Measured at 233 K: a = 7.474 Å, b = 8.321 Å, c = 9.162 Å, α = 73.61°, β = 76.15° and γ = 70.82° (Zeitschrift für Kristallographie - New Crystal Structures 227, 17, 2012; COD 8103299). The relaxed volume is 6.8% smaller. In the measured cell, the relaxed fractional coordinates put every atom but H within 0.16 Å of its measured place, and every H within 0.34 Å. A measured place of H is often rough, above all where it was found with X-rays, which hardly see H and put it too near the atom that it is bonded to.", "Measured: volume 10.84 Å³/atom (233 K, diffraction)."], "notes_on_the_results": {"notes": ["DFT reaches this structure both by itself and after a learned potential has taken the relaxation's first steps. No distortion of lower symmetry was looked for, except any that an order of spins or orbitals brings, so the crystal may be unstable against one.", "Its volume ends 7% smaller than in the measured structure from which it began. The calculation leaves out thermal and zero-point expansion.", "The strongest bonds, judged by their lengths, form separate PdC₁₄O₆N₆H₁₈Cl₂ groups, and the shortest contact between those is H–H at 2.35 Å. Between atoms other than H it is C–O at 3.08 Å.", "The formation energy is relative to fcc Pd (ferromagnetic in r²SCAN+rVV10, unlike the real metal; the moments lower that metal by about 10 meV per Pd atom), graphite, O₂ molecules, N₂ molecules, H₂ molecules and Cl₂ molecules.", "No moments survive from a start with parallel spins.", "The band gap is indirect, from the zone-boundary point k = (0.5, 0.5, 0) to the zone-boundary point k = (0, 0.5, 0.5). The least direct gap lies at a point near k = (−0.17, 0.5, 0.33). Here k is in the reciprocal axes of the conventional cell."]}, "run_times": {"relaxation_and_ground_state": ["The learned potential PET-MAD, first guess at the structure, which DFT may not use (47 atoms): 28 s on 4 vCPUs (AMD EPYC).", "r²SCAN+rVV10 single point, 2 runs (47 atoms, 3×3×3 k-mesh, spin-polarised): 12 to 15 s each on 16 vCPUs (AMD EPYC).", "r²SCAN+rVV10 relaxation, 4 runs (47 atoms): from 23 s (100 k-points, 2 steps) to 46 s (3×3×3 k-mesh, 16 steps) on 16 vCPUs (AMD EPYC), summing to 2.0 min.", "r²SCAN+rVV10 single point with band energies, 3 runs (47 atoms, 24 k-points): from 20 s (bands at 73 k-points) to 26 s (bands at 93 k-points) on 16 vCPUs (AMD EPYC), summing to 67 s.", "Together these used 60 vCPU-minutes."]}}